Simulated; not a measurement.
{"formula": "Ti8V2Ir", "space_group": "C2/m", "property": "altermagnetism and spin splitting", "method": {"name": "r²SCAN", "program": "dft", "known_error": "Its classing of a given order agreed with a second analysis for all 137 antiferromagnets in our tests, so it is as sure as the calculated order and structure."}, "notes": ["The values leave out spin–orbit coupling.", "The remaining notes are on the crystal's structure and ground state.", "r²SCAN can give a metal moments that are too large, or that the real one lacks, and can choose the wrong order."], "structure": {"cell": {"a": 15.012, "b": 4.458, "c": 5.336, "beta": 90.86}, "sites": [["Ti", "4i", 0.0859, 0, 0.4263], ["Ti", "4i", 0.1763, 0, 0.9067], ["Ti", "4i", 0.3548, 0, 0.7864], ["Ti", "4i", 0.4551, 0, 0.2657], ["V", "4i", 0.2695, 0, 0.3518], ["Ir", "2a", 0, 0, 0]], "relaxed_in": "r²SCAN", "starting_structure": "a calculated one from the Alexandria database"}, "values": {"is_altermagnet": false, "largest_spin_moment_within_a_sphere_μB": 1.82}, "ground_state": {"method": "r²SCAN", "program": "dft", "energy_above_hull_meV_per_atom": 13, "magnetic_order": "antiferromagnetic"}, "notes_on_the_results": {"notes": ["In the calculated order, spins are opposed in all of the V–V pairs at 2.80 Å. The real crystal's pattern can be another.", "It isn't an altermagnet, since a translation takes one spin's atoms to the other's, which makes the two spins' bands the same at every k-point. None of the orders that were searched is one."]}}